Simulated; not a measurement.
{"formula": "Rb2TcH9", "space_group": "P-62m", "property": "band gap", "method": {"name": "HSE06, without phonons or spin–orbit coupling, but for the values that name the coupling", "program": "dft"}, "notes": ["HSE06's band edges were sought on its k-mesh, at points where the ground state's bands lie at or near their edges, and where its own levels pointed to a narrower gap. So a place that symmetry doesn't fix is usually taken from those bands, and is only rough.", "Coordinates of k are in the reciprocal axes of the conventional cell."], "structure": {"cell": {"a": 9.925, "c": 5.768}, "sites": [["Rb", "3f", 0.4097, 0, 0], ["Rb", "3g", 0.7382, 0, 0.5], ["Tc", "1a", 0, 0, 0], ["Tc", "2d", "1/3", "2/3", 0.5], ["H", "3f", 0.8333, 0, 0], ["H", "6i", 0.1208, 0, 0.2034], ["H", "6k", 0.1513, 0.5215, 0.5], ["H", "12l", 0.2307, 0.6932, 0.2907]], "relaxed_in": "r²SCAN", "starting_structure": "a guess, made by putting other elements into another crystal's structure, and relaxing or resizing it with learned potentials"}, "values": {"band_gap_eV": 6.04, "gap_type": "indirect", "valence_top_at": "H", "conduction_bottom_at": "Γ", "least_direct_gap_eV": 6.17, "least_direct_gap_at": "near k = (0.29, 0.28, 0)", "band_gap_with_spin_orbit_eV": 6.02}, "ground_state": {"method": "r²SCAN", "program": "dft", "energy_above_hull_meV_per_atom": 0, "band_gap_eV": 5.31, "magnetic_order": "none"}, "notes_on_the_results": {"notes": ["The gap with spin–orbit coupling is HSE06's, less the 0.02 eV that the coupling takes from the gap in r²SCAN on this structure."], "on_the_method": {"known_error": "In our tests on 19 crystals other than halides to which it gave over 6 eV, HSE06 missed the measured gap, mostly an edge of absorption, by 0.65 eV on average, and was usually too narrow."}}, "run_times": {"this_property": ["HSE06 single point with band energies (36 atoms, 16 k-points, bands at 5 k-points): 39 s on 16 vCPUs (AMD EPYC).", "r²SCAN+SOC single point with band energies (36 atoms, 36 k-points, with a search for the band edges over many further k-points): 38 s on 16 vCPUs (AMD EPYC).", "Together these used 21 vCPU-minutes.", "Of these, the runs added for a study of the band edges with spin–orbit coupling (methods run: r²SCAN+SOC) used 10 vCPU-minutes.", "A calculation may also rest on runs that weren't added for it."]}}